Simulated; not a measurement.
{"material": "amorphous SiO₂/largely crystalline HfO₂ with an oxide layer of 75% Sr and 25% Ta", "family": "dipole layers between amorphous silica and largely crystalline hafnia", "design": {"dopant": "Sr", "codopant": "Ta", "share": 25}, "added_cations_1e14_per_cm2": {"Sr": 5.44, "Ta": 1.81}, "method": "Learned potentials made this structure. NEP89 quenched the two films, and PET-MAD relaxed them, and then, with every mass set to 25 u, melted the middle of the stack at 5000 K, held it at 3200 K for 4.5 ps, cooled it to 1400 K in 9 ps and then to 100 K, and relaxed it. r²SCAN at 500 eV (PAW, Γ point, dipole correction) then relaxed it for up to 12 steps, towards 0.12 eV/Å. Atoms tagged 0 stayed where the potentials put them, and those tagged 2 moved as one body. The undoped stacks' and crystalline oxides' values were calculated beforehand in the DFT code, with the same PAW files. A threshold shift is the vacuum step of a blank, which is the same stack with a layer of HfO₂, less this stack's.", "check_against_measurements": "This method missed its check: for six elements, differences between mean shifts were 0.32 V off, where 0.25 was allowed and predicting no change gives 0.44. That supports a large change's direction, and not its size. The other quantities are unchecked. Measured with Sr alone, in other stacks: the most negative of five caps of unknown dose (Kirsch et al., Applied Physics Letters, 2008), whose shifts were 0.25 to 0.6 V in size (Sivasubramani et al., VLSI Symposium 2007).", "limits": "There is no silicon channel, gate metal or fixed charge, and the layer was put at the interface by hand. The potentials have no explicit long-range electrostatics. PET-MAD's energies favour large dipoles more than r²SCAN's do, so it probably exaggerates differences between layers. The slab's free faces can set its gap. The melt's height is fixed by an assumed volume for each oxide, which the added thickness mostly repeats.", "note": "This is one small glass. Its step scatters from glass to glass by 0.6 to 1.2 V, depending on the layer, so only the mean of many is a prediction. A state's shares are as the DFT code divides it among the atoms, and another division would give other shares.", "zero_of_the_shifts": "The blank only adds HfO₂ to HfO₂, which should shift nothing, yet its vacuum step lies 0.26 ± 0.05 V from that of the stack with no layer, for an unknown cause. So the zero of these shifts is unsure by about that much, and those from the blank were mostly more negative than the measured ones.", "threshold_shift_of_all_cells_V": {"mean": -0.908, "standard_error": 0.078, "cells": 128, "mean_from_the_stack_with_no_layer": -0.643}, "r2SCAN": {"vacuum_step_hafnia_less_silica_eV": -1.575, "slab_gap_eV": 3.873, "highest_filled_state_shares": {"Si": 0.05, "O": 0.93, "Hf": 0.0, "Sr": 0.02, "Ta": 0.0}, "lowest_empty_state_shares": {"Si": 0.0, "O": 0.38, "Hf": 0.61, "Sr": 0.0, "Ta": 0.0}, "threshold_shift_V": -0.827, "largest_force_left_eV_per_angstrom": 0.11, "dopants": {"Sr": {"effective_coordination_number": 5.14, "oxygen_bond_angstrom": 2.524, "share_of_its_oxygens_on_Si": 0.64, "share_of_its_oxygens_on_Hf": 0.24}, "Ta": {"effective_coordination_number": 4.32, "oxygen_bond_angstrom": 1.902, "share_of_its_oxygens_on_Si": 0.12, "share_of_its_oxygens_on_Hf": 0.38}}, "Si_O_Si_bridges": 44, "oxygens_on_one_Si": 9, "O_O_bonds": 0}, "structure_from_the_learned_potentials": {"cell_angstrom": [10.5, 10.5, 29.0], "elements": "Si O O O O O Si Si Si O O Si O O O O Si O Si O O Si Si O O O Si O O Si O O Si Si O Si O Si O O Si Si Si O O O O O Si O O O O O O O O O Si O O O Si O Si O Si O O O Si O Hf Hf Hf O O O O O O O O O O O O Hf Hf Hf O O Hf Hf Hf O Hf Hf O Hf Hf O O O O O Hf O O O Hf Hf O Hf O O O Hf O Hf O O O O O O O O Hf O O O O O O Hf Hf Hf O Hf O O O O O O O O O O O Sr Sr Sr Ta Sr Ta O O O Sr O Sr", "tags": "1110001011101001010110000001010001111000110010010101001010110110100101012222112221122111111211222121212111221111211122122111122222122121222111221111111111111111111", "positions_angstrom": [[9.363, 5.138, 11.285], [8.856, 5.342, 9.77], [5.552, 9.142, 10.089], [1.648, 9.165, 5.507], [3.771, 7.743, 5.13], [7.476, 1.032, 5.77], [3.485, 0.609, 11.786], [8.667, 5.42, 8.184], [10.11, 7.737, 12.52], [4.595, 10.005, 12.288], [6.148, 3.558, 10.92], [5.131, 8.196, 5.916], [4.263, 10.029, 17.958], [7.151, 5.95, 8.064], [3.136, 3.356, 7.073], [9.716, 8.374, 13.907], [9.757, 3.975, 6.161], [9.158, 6.422, 12.206], [4.71, 3.02, 7.045], [4.223, 1.836, 11.012], [0.409, 4.777, 11.31], [0.182, 9.459, 6.123], [2.316, 7.725, 5.826], [6.136, 0.165, 7.793], [9.752, 8.157, 5.786], [8.655, 4.036, 7.35], [6.038, 0.501, 6.233], [2.884, 10.004, 10.679], [9.465, 2.635, 5.356], [1.846, 4.238, 10.764], [4.958, 1.707, 6.107], [1.26, 6.576, 5.407], [10.224, 6.617, 5.971], [4.109, 8.904, 10.985], [9.204, 3.088, 15.618], [5.462, 2.307, 10.119], [8.721, 0.376, 12.066], [5.891, 5.716, 7.075], [1.317, 1.88, 8.374], [0.708, 3.971, 6.878], [6.54, 10.212, 9.341], [6.997, 3.699, 12.388], [0.189, 0.71, 8.533], [9.818, 6.382, 7.543], [2.928, 5.9, 13.963], [0.458, 9.828, 7.699], [9.933, 0.17, 5.408], [6.549, 1.142, 10.092], [9.016, 1.282, 6.124], [1.872, 2.733, 11.128], [6.062, 6.858, 5.901], [10.328, 0.477, 10.075], [9.345, 1.273, 7.745], [4.539, 5.926, 7.966], [3.682, 7.624, 9.804], [2.402, 7.455, 7.436], [9.888, 8.65, 11.193], [9.585, 5.311, 5.233], [2.667, 6.574, 12.516], [1.95, 4.451, 9.144], [4.741, 8.423, 7.487], [3.9, 7.621, 12.17], [3.296, 5.745, 15.54], [5.104, 2.772, 8.589], [9.152, 10.034, 10.794], [5.697, 9.625, 5.41], [1.774, 3.389, 7.943], [2.901, 5.339, 11.428], [5.662, 4.224, 6.475], [6.505, 5.132, 12.899], [3.788, 7.325, 8.243], [8.054, 9.67, 9.605], [4.401, 4.54, 23.431], [7.901, 9.792, 23.449], [6.15, 1.876, 22.334], [7.901, 0.76, 22.056], [2.668, 7.417, 20.063], [6.297, 0.106, 16.126], [6.152, 8.498, 23.818], [4.402, 3.287, 21.846], [7.904, 8.542, 21.863], [7.911, 7.113, 18.31], [4.656, 2.035, 18.222], [6.148, 5.687, 23.863], [6.147, 0.441, 23.87], [1.238, 5.187, 19.018], [6.191, 2.111, 20.244], [2.671, 6.36, 18.173], [4.424, 8.797, 19.702], [6.029, 6.001, 18.677], [6.161, 7.379, 20.233], [4.401, 0.76, 22.049], [9.765, 6.177, 18.473], [0.682, 3.475, 19.754], [4.4, 9.794, 23.446], [0.9, 0.761, 22.049], [0.9, 4.541, 23.436], [7.73, 3.415, 19.594], [4.403, 8.539, 21.862], [6.264, 0.611, 17.973], [7.899, 4.54, 23.434], [2.32, 4.778, 16.445], [2.651, 0.444, 23.867], [7.866, 1.939, 18.172], [6.214, 9.83, 19.63], [2.773, 7.171, 16.257], [2.652, 7.13, 22.343], [9.647, 3.248, 23.809], [9.625, 2.094, 20.185], [0.315, 2.638, 17.906], [4.568, 3.325, 19.759], [0.963, 8.889, 19.754], [9.654, 8.5, 23.819], [7.958, 8.672, 19.687], [9.407, 4.606, 19.695], [0.797, 7.611, 18.137], [7.901, 6.015, 22.051], [9.65, 1.878, 22.338], [4.572, 7.448, 18.183], [9.652, 7.131, 22.344], [2.652, 5.688, 23.864], [2.714, 9.998, 19.968], [9.68, 9.919, 20.06], [9.718, 7.4, 20.204], [2.576, 2.411, 19.93], [2.652, 3.248, 23.801], [0.896, 3.288, 21.852], [9.652, 0.443, 23.87], [2.651, 1.877, 22.332], [7.9, 3.288, 21.849], [2.444, 1.665, 16.542], [9.65, 5.688, 23.864], [0.902, 6.013, 22.05], [4.877, 5.647, 15.831], [0.901, 8.538, 21.862], [9.592, 0.792, 18.563], [0.901, 9.795, 23.445], [6.151, 7.13, 22.342], [6.15, 3.246, 23.803], [2.85, 0.903, 18.32], [4.108, 4.989, 18.734], [6.159, 4.65, 20.178], [4.402, 6.013, 22.045], [2.651, 8.5, 23.816], [1.163, 2.977, 14.601], [1.215, 7.268, 12.495], [6.94, 2.585, 13.518], [0.919, 10.414, 18.189], [8.599, 3.824, 11.882], [2.647, 9.821, 15.196], [7.201, 4.552, 17.903], [6.949, 4.344, 15.375], [4.653, 8.774, 15.808], [0.028, 2.116, 12.34], [0.333, 3.645, 16.172], [0.68, 8.504, 15.737], [1.89, 0.98, 14.855], [0.141, 0.446, 14.944], [2.48, 1.042, 12.99], [10.13, 5.41, 16.635], [5.432, 5.96, 10.896], [8.216, 9.918, 18.025], [8.038, 0.546, 14.36]]}, "structure_after_r2SCAN": {"cell_angstrom": [10.5, 10.5, 29.0], "elements": "Si O O O O O Si Si Si O O Si O O O O Si O Si O O Si Si O O O Si O O Si O O Si Si O Si O Si O O Si Si Si O O O O O Si O O O O O O O O O Si O O O Si O Si O Si O O O Si O Hf Hf Hf O O O O O O O O O O O O Hf Hf Hf O O Hf Hf Hf O Hf Hf O Hf Hf O O O O O Hf O O O Hf Hf O Hf O O O Hf O Hf O O O O O O O O Hf O O O O O O Hf Hf Hf O Hf O O O O O O O O O O O Sr Sr Sr Ta Sr Ta O O O Sr O Sr", "tags": "1110001011101001010110000001010001111000110010010101001010110110100101012222112221122111111211222121212111221111211122122111122222122121222111221111111111111111111", "positions_angstrom": [[9.393, 5.127, 11.267], [8.851, 5.348, 9.769], [5.604, 9.125, 10.081], [1.648, 9.165, 5.507], [3.771, 7.743, 5.13], [7.476, 1.032, 5.77], [3.522, 0.63, 11.705], [8.667, 5.42, 8.184], [10.136, 7.731, 12.476], [4.609, 10.021, 12.247], [6.218, 3.593, 10.82], [5.131, 8.196, 5.916], [4.257, 10.076, 17.723], [7.151, 5.95, 8.064], [3.136, 3.356, 7.073], [9.673, 8.399, 13.82], [9.757, 3.975, 6.161], [9.199, 6.406, 12.195], [4.71, 3.02, 7.045], [4.291, 1.877, 11.015], [0.438, 4.774, 11.281], [0.182, 9.459, 6.123], [2.316, 7.725, 5.826], [6.136, 0.165, 7.793], [9.752, 8.157, 5.786], [8.655, 4.036, 7.35], [6.038, 0.501, 6.233], [2.953, 10.044, 10.578], [9.465, 2.635, 5.356], [1.876, 4.268, 10.708], [4.958, 1.707, 6.107], [1.26, 6.576, 5.407], [10.224, 6.617, 5.971], [4.143, 8.922, 10.946], [9.231, 3.09, 15.351], [5.516, 2.314, 10.091], [8.741, 0.324, 12.02], [5.891, 5.716, 7.075], [1.317, 1.88, 8.374], [0.708, 3.971, 6.878], [6.576, 10.206, 9.324], [7.023, 3.707, 12.296], [0.189, 0.71, 8.533], [9.818, 6.382, 7.543], [3.074, 5.802, 13.804], [0.458, 9.828, 7.699], [9.933, 0.17, 5.408], [6.592, 1.137, 10.073], [9.016, 1.282, 6.124], [1.931, 2.759, 11.04], [6.062, 6.858, 5.901], [10.353, 0.466, 10.072], [9.345, 1.273, 7.745], [4.539, 5.926, 7.966], [3.699, 7.645, 9.794], [2.402, 7.455, 7.436], [9.956, 8.61, 11.12], [9.585, 5.311, 5.233], [2.711, 6.578, 12.442], [1.932, 4.494, 9.096], [4.741, 8.423, 7.487], [3.921, 7.657, 12.141], [3.357, 5.726, 15.396], [5.104, 2.772, 8.589], [9.186, 9.988, 10.757], [5.697, 9.625, 5.41], [1.774, 3.389, 7.943], [2.926, 5.395, 11.309], [5.662, 4.224, 6.475], [6.566, 5.158, 12.796], [3.788, 7.325, 8.243], [8.089, 9.644, 9.566], [4.376, 4.573, 23.156], [7.876, 9.826, 23.174], [6.125, 1.909, 22.059], [7.876, 0.794, 21.782], [2.637, 7.455, 19.816], [6.255, 0.145, 15.9], [6.127, 8.531, 23.544], [4.377, 3.32, 21.571], [7.879, 8.575, 21.589], [7.893, 7.164, 18.038], [4.632, 2.082, 17.957], [6.123, 5.72, 23.589], [6.122, 0.474, 23.595], [1.206, 5.22, 18.785], [6.171, 2.138, 19.968], [2.636, 6.398, 17.955], [4.408, 8.831, 19.443], [5.986, 6.03, 18.39], [6.134, 7.402, 19.954], [4.376, 0.793, 21.774], [9.721, 6.192, 18.228], [0.651, 3.507, 19.498], [4.375, 9.827, 23.171], [0.875, 0.794, 21.775], [0.875, 4.574, 23.162], [7.718, 3.447, 19.33], [4.378, 8.573, 21.588], [6.229, 0.652, 17.742], [7.874, 4.573, 23.16], [2.34, 4.78, 16.264], [2.626, 0.477, 23.592], [7.84, 1.98, 17.892], [6.201, 9.865, 19.387], [2.791, 7.175, 16.013], [2.627, 7.163, 22.068], [9.622, 3.281, 23.535], [9.596, 2.123, 19.918], [0.261, 2.675, 17.665], [4.54, 3.359, 19.495], [0.929, 8.928, 19.495], [9.629, 8.533, 23.545], [7.933, 8.707, 19.41], [9.389, 4.642, 19.469], [0.768, 7.631, 17.889], [7.876, 6.048, 21.776], [9.625, 1.912, 22.063], [4.536, 7.5, 17.93], [9.627, 7.164, 22.07], [2.627, 5.722, 23.589], [2.687, 10.029, 19.721], [9.644, 9.957, 19.792], [9.694, 7.433, 19.932], [2.552, 2.43, 19.675], [2.627, 3.282, 23.527], [0.871, 3.321, 21.578], [9.627, 0.476, 23.596], [2.626, 1.91, 22.058], [7.875, 3.321, 21.574], [2.394, 1.807, 16.372], [9.625, 5.722, 23.59], [0.877, 6.046, 21.775], [4.928, 5.647, 15.773], [0.876, 8.572, 21.588], [9.565, 0.823, 18.293], [0.876, 9.828, 23.17], [6.126, 7.164, 22.068], [6.124, 3.279, 23.528], [2.837, 0.927, 18.095], [4.061, 5.044, 18.541], [6.14, 4.674, 19.88], [4.377, 6.046, 21.771], [2.626, 8.534, 23.542], [1.193, 3.031, 14.368], [1.25, 7.264, 12.537], [6.898, 2.584, 13.401], [0.902, 10.445, 17.936], [8.639, 3.805, 11.845], [2.656, 9.9, 15.106], [7.264, 4.621, 17.662], [6.995, 4.349, 15.228], [4.678, 8.799, 15.531], [0.043, 2.114, 12.215], [0.342, 3.674, 15.943], [0.71, 8.542, 15.566], [1.885, 1.038, 14.72], [0.142, 0.496, 14.825], [2.472, 1.041, 12.864], [10.142, 5.428, 16.385], [5.519, 6.019, 10.825], [8.192, 9.953, 17.75], [8.062, 0.589, 14.286]]}, "run_times": ["melt and quench of 2 cells with the learned potential PET-MAD, 64 runs (163 atoms): 2,571 to 5,003 s each on 4 vCPUs (AMD EPYC, Intel Xeon).", "r²SCAN relaxation, 128 runs (163 atoms): 130 to 856 s each on 16 vCPUs (AMD EPYC, Intel Xeon).", "HSE06 single point, 4 runs (163 atoms): 419 to 709 s each on 16 vCPUs (AMD EPYC, Intel Xeon)."]}